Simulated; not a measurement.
{"formula": "Ca3PuS4", "space_group": "P4/mmm", "property": "relaxed structure and formation energy", "method": {"name": "r²SCAN", "program": "dft", "known_error": "On compounds of Pa to Cm in our tests, with or without rVV10, it missed over 50 measured formation enthalpies by 0.07 to 0.08 eV per atom and 147 volumes by 2.2% on average."}, "notes": ["A learned potential took the relaxation's first steps, and DFT finished it. No distortion of lower symmetry was looked for, except any that an order of spins or orbitals brings, so the crystal may be unstable against one.", "The values with spin–orbit coupling rest on a further run, with no atom moved and the spins started along c. All the others leave it out. With Pa to Cm we haven't tested the coupling's effect on the formation energy against measurement, and it can differ much between functionals and between programs.", "The hull is built from a list of measured and predicted phases of these elements, in the same method. Most of those were relaxed by a learned potential and then loosely by DFT, which in a few left the potential's cell as it was.", "In our tests the cohesive energies of Th to Cm missed by up to 1 eV per atom.", "The density takes Pu's mass number as 244.", "The states at the Fermi level are averaged over about 0.1 eV.", "A label such as Ca1 counts that element's sites, in the structure's order.", "Our list of phases has no other structure of this formula, so none was compared.", "A partly filled 5f shell has several states in r²SCAN, and a calculation can end in one that is up to 0.1 eV per atom above the lowest, with another gap and another ranking of the magnetic orders. In our tests, r²SCAN's volumes for metals with moments on plutonium ran from 6% too small to 10% too large.", "The moments on plutonium are the spins alone, without the orbital moment, which opposes the spin and is usually as large or larger. The real moments on plutonium, and their order, may be quite different, and in many such metals they vanish. With five 5f electrons plutonium's real moment is about 1 μB at most, and with six it is zero, so a larger spin here doesn't mean a larger real moment.", "Plutonium has no stable isotope, so this crystal is radioactive.", "r²SCAN can give a metal moments that are too large, or that the real one lacks, and can choose the wrong order."], "caution": "Some of these results are doubtful; see the notes after them.", "values": {"formation_energy_eV_per_atom": -2.364, "energy_above_hull_meV_per_atom": 28, "cohesive_energy_eV_per_atom": 5.03, "band_gap_eV": 0.0, "states_at_fermi_level_per_eV_per_atom": 0.2, "unenhanced_sommerfeld_coefficient_mJ_per_K2_per_mol_of_atoms": 0.47, "density_g_per_cm3": 4.42, "volume_Å3_per_atom": 23.12, "magnetic_order": "antiferromagnetic", "kind_of_order_is_decided_in_this_method": true, "net_moment_μB_per_formula_unit": 0.0, "formation_energy_with_spin_orbit_eV_per_atom": -2.336, "band_gap_with_spin_orbit_eV": 0.0, "states_at_fermi_level_with_spin_orbit_per_eV_per_atom": null, "dimensions_of_bonding": 3, "is_polar": false, "nearest_neighbours_Å": {"Ca–S": 2.84, "Pu–S": 2.84}, "neighbours": {"Ca1": "6 S at 2.84 Å [CaS₆ octahedron]", "Ca2": "6 S (5 at 2.84 and 1 at 2.88 Å) [CaS₆ octahedron]", "Pu": "6 S (4 at 2.84 and 2 at 2.88 Å) [PuS₆ octahedron]", "S1": "6 Ca at 2.84 Å", "S2": "4 Pu at 2.84 Å and 2 Ca at 2.88 Å", "S3": "5 Ca at 2.84 Å and 1 Pu at 2.88 Å"}, "lowest_mixture_of_other_formulas": [{"formula": "CaS", "space_group": "Fm-3m", "share_of_atoms": 0.75, "formation_energy_eV_per_atom": -2.461, "structure_is_from": "the Materials Project"}, {"formula": "PuS", "space_group": "R-3m", "share_of_atoms": 0.25, "formation_energy_eV_per_atom": -2.183, "structure_is_from": "the Materials Project"}], "energy_above_that_mixture_meV_per_atom": 28}, "structure": {"cell": {"a": 4.019, "c": 11.453}, "sites": [["Ca", "1a", 0, 0, 0], ["Ca", "2h", 0.5, 0.5, 0.2484], ["Pu", "1b", 0, 0, 0.5], ["S", "1c", 0.5, 0.5, 0], ["S", "1d", 0.5, 0.5, 0.5], ["S", "2g", 0, 0, 0.2482]], "relaxed_in": "r²SCAN", "before_relaxation": {"source": "a calculated one from the Alexandria database", "space_group": "P4/mmm", "cell": {"a": 4.014, "c": 11.46}, "sites": [["Ca", "1a", 0, 0, 0], ["Ca", "2h", 0.5, 0.5, 0.2486], ["Pu", "1b", 0, 0, 0.5], ["S", "1c", 0.5, 0.5, 0], ["S", "1d", 0.5, 0.5, 0.5], ["S", "2g", 0, 0, 0.2501]]}}, "notes_on_the_results": {"notes": ["Through its 6 S, Ca1 shares edges with 12 Ca, and corners with 4 Ca (Ca–S–Ca 180°) and 2 Pu. Through its 6 S, Ca2 shares edges with 8 Ca and 4 Pu, and corners with 6 Ca (Ca–S–Ca 180°). Through its 6 S, Pu shares edges with 8 Ca and 4 Pu, and corners with 2 Ca and 4 Pu (Pu–S–Pu 180°).", "The formation energy is relative to fcc Ca, distorted δ-Pu (not its usual form, antiferromagnetic in r²SCAN, unlike the real metal) and orthorhombic S₈.", "It has no gap, as the valence and conduction bands overlap, by at least 0.31 eV. DFT can miss strong correlation in the 5f bands of plutonium, so the real states at the Fermi level may be quite different.", "With spin–orbit coupling it has no gap, as the valence and conduction bands overlap by at least 0.04 eV. Without it there is none, as they overlap by at least 0.31 eV. The two overlaps come from different k-points, so a change in them needn't all be the coupling's.", "No value is given for the states at the Fermi level with spin–orbit coupling, since the states vary too steeply with energy there for an average to describe them."]}, "run_times": {"relaxation_and_ground_state": ["The learned potential PET-OMat, first guess at the structure, which DFT may not use (8 atoms): 9 s on 4 vCPUs (Intel Xeon).", "r²SCAN single point, 5 runs (8 atoms, spin-polarised): from 23 s (50 k-points) to 89 s (576 k-points) on 4 vCPUs (Intel Xeon), summing to 4.8 min.", "r²SCAN single point, 8 runs (spin-polarised): from 11 s (16 atoms, 128 k-points, light settings) to 65 s (32 atoms, 98 k-points, light settings) on 16 vCPUs, summing to 4.3 min.", "r²SCAN relaxation (8 atoms, 200 k-points, spin-polarised, 5 steps): 63 s on 16 vCPUs (Intel Xeon).", "r²SCAN single point with band energies, 4 runs (16 atoms, 288 k-points, spin-polarised): from 44 s (bands at 22 k-points) to 1.9 min (bands at 224 k-points) on 16 vCPUs (Intel Xeon), summing to 4.5 min.", "r²SCAN single point with density of states (16 atoms, 50 k-points, 400-point k-mesh for the density of states, spin-polarised): 25 s on 16 vCPUs (Intel Xeon).", "r²SCAN+SOC single point with density of states (16 atoms, 50 k-points, 400-point k-mesh for the density of states): 4.5 min on 16 vCPUs (Intel Xeon).", "r²SCAN+SOC single point with band energies (16 atoms, 50 k-points, bands at 14 k-points): 2.9 min on 16 vCPUs (Intel Xeon).", "Together these used 5.1 vCPU-hours."]}}